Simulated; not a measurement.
{"formula": "ScZrCo4", "space_group": "F-43m", "property": "magnetic ground state among collinear orders", "method": {"name": "r²SCAN", "program": "dft", "known_error": "On metals of V to Ni other than oxides and halides in our tests, it told rightly whether a magnet has a net moment or is an antiferromagnet in 82 of 96, made strong magnets' net moments 14% too large on average, and gave moments to 13 of 22 that have no magnetic order. Its competing phases and elements may have used any of our builds. Put on one zero, their energies agreed within 0.13 meV per atom in nine of ten, but about one magnetic run in fifty ended in another state."}, "notes": ["The moments are spins alone, and a site's is that within a sphere whose radius is about 0.4 of its atom's shortest bond.", "Moments that are too large can reverse the polarisation's sign, as they do in iron.", "r²SCAN puts the magnetic metals Cr, Fe and Co too low in energy beside many of their compounds, so one that has been made can seem unstable, most of all where that element is among its competing phases.", "In our tests r²SCAN made most magnetic metals' net moments too large, a few by over half. A weak moment can be several times too large, and even a large one may not be real."], "caution": "Some of these results are doubtful; see the notes after them.", "structure": {"cell": {"a": 6.907}, "sites": [["Sc", "4a", 0, 0, 0], ["Zr", "4c", 0.25, 0.25, 0.25], ["Co", "16e", 0.6251, 0.6251, 0.6251]], "relaxed_in": "r²SCAN", "starting_structure": "a calculated one from the Alexandria database"}, "values": {"magnetic_order": "ferromagnetic", "kind_of_order_is_decided_in_this_method": true, "net_moment_μB_per_formula_unit": 3.77, "magnetisation_T": 0.53, "site_moments_μB": {"Sc": -0.37, "Zr": -0.43, "Co": 1.38}, "spin_polarisation_at_fermi_level_percent": -20, "list_of_orders": [{"order": "parallel spins", "energy_meV_per_magnetic_atom": 0}, {"order": "spins opposed in 1/4 of the Co–Co pairs at 2.44 Å and half at 4.23 Å", "energy_meV_per_magnetic_atom": 62}, {"order": "spins opposed in 1/3 of the Co–Co pairs at 2.44 Å and 2/3 at 4.23 Å", "energy_meV_per_magnetic_atom": 94}, {"order": "spins opposed in 2/3 of the Co–Co pairs at 2.44 Å and 2/3 at 4.23 Å (1.0 μB on Co)", "energy_meV_per_magnetic_atom": 135}]}, "ground_state": {"method": "r²SCAN", "program": "dft", "energy_above_hull_meV_per_atom": 14}, "notes_on_the_results": {"notes": ["By their coarse meshes of k-points, the list's energies can be several meV off.", "The polarisation is averaged over about 0.1 eV, and is negative since it favours the minority spin.", "The opposed moments on Sc and Zr are too small to count in the order's name, and over 0.5 μB they would make it ferrimagnetic.", "This is the lowest state found from nine collinear starts. The list's distances and energies, per Co, are from rougher runs with fewer k-points, on the structure relaxed from parallel spins. With the two compared states relaxed and with the full k-points, the best other state lies 44 meV per Co higher. The list leaves out further states, from +159 up.", "The best other state, which lay at +62 meV per Co in the rougher runs, has relaxed into a structure that differs from the ground state's by a strain of up to 3.5% and shifts of up to 0.03 Å. A start with parallel spins that is relaxed from there reaches no clearly lower form."]}}